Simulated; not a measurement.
{"formula": "Mg4RhPd", "space_group": "P4/mmm", "property": "optical response and colour of a metal", "method": {"name": "r²SCAN", "program": "dft", "known_error": "In our tests on 21 metals, its reflectance near 633 nm missed the measured one by 4 percentage points in the median, but by 19 to 28 in copper, TiN and AuAl₂, and in an earlier test by 38 in VN."}, "notes": ["The spectrum is that of independent particles, without local fields or spin–orbit coupling. The free electrons' damping isn't calculated, but taken as 0.1 eV. The transitions between bands are smeared by 0.1 eV, and their lifetimes, which would smooth peaks and dips, are left out.", "A reflectance is a flat surface's at normal incidence, and the colour is that of its mirror reflection in daylight. They and ε are means over polarisations. The film is free-standing and has that mean ε, and the sunlight is AM1.5G. The sphere is far smaller than the wavelength, and a value for a range is a mean over photon energy. The dip is the lowest clear local minimum from 390 to 750 nm, and its place is only rough.", "The lowest plasmon is taken as the first energy at which ε₁ rises through zero with an ε₂ under 2, or under 5 if that zero is sharp. The strongest peak of energy loss can lie far higher. Over 8 eV ε₁ often grazes zero, so the plasmon can be many eV wide, and another zero could have counted. Its energy hasn't been tested against measurement."], "values": {"unscreened_plasma_energy_of_free_electrons_eV": 5.68, "least_unscreened_plasma_energy_over_polarisations_eV": 5.45, "polarisation_of_plasmon_and_onset": "along c", "lowest_plasmon_eV": 10.52, "interband_onset_eV": null, "reflectance_percent": {"450 nm": 50, "550 nm": 48, "633 nm": 69, "650 nm": 71}, "permittivity_at_633_nm": {"ε1": -9.7, "ε2": 8.4}, "dip_in_reflectance": {"wavelength_nm": 520, "reflectance_percent": 44}, "interband_ε2": {"0.5 eV": 66, "0.75 eV": 25, "1 eV": 24, "1.25 eV": 21, "1.5 eV": 18, "2 eV": 7.5, "3 eV": 11, "5 eV": 4.0}, "plasmonic_quality_−ε1/ε2_at_633_nm": 1.2, "colour_CIELAB": {"L*": 77, "a*": 13, "b*": 3, "C*": 14}, "sunlight_absorbed_by_an_opaque_piece_percent": 33, "daylight_through_a_10_nm_film_percent": 43, "width_of_hyperbolic_range_eV": 0.0, "absorption_of_a_small_sphere_in_water_um2_per_um3": {"400 to 700 nm": 25, "700 to 1350 nm": 4.8}, "mean_interband_ε2_from_800_to_2500_nm": 26}, "structure": {"cell": {"a": 3.189, "c": 10.238}, "sites": [["Mg", "2g", 0, 0, 0.3512], ["Mg", "2h", 0.5, 0.5, 0.1402], ["Rh", "1a", 0, 0, 0], ["Pd", "1d", 0.5, 0.5, 0.5]], "relaxed_in": "r²SCAN", "starting_structure": "a calculated one from the Alexandria database"}, "ground_state": {"method": "r²SCAN", "program": "dft", "energy_above_hull_meV_per_atom": 8, "magnetic_order": "none"}, "notes_on_the_results": {"notes": ["The free electrons' plasma energy is 5.68 eV (5.5 across c and 6.1 along c). The plasmon is given for light polarised along c, where the crystal conducts best. With the transitions between bands, the lowest plasmon lies at 10.52 eV, where that polarisation's ε₁ rises through zero and ε₂, with the free electrons' part, is 1.1.", "Up to 8 eV, the mean ε₂ of the transitions between bands has a local peak of 11 at 2.7 eV. For light polarised along c, the ε₂ of the transitions between bands is already over 1 at 0.3 eV, the lowest energy that is looked at, so no onset is given. A clear window, in which it stays under 1 just above the plasmon, is looked for only where the plasmon lies under 5 eV.", "At 633 nm, depending on the polarisation, it reflects 68% across c and 72% along c, a contrast of 5 points by the unrounded values.", "Between 0.5 and 5 eV, a small sphere of it in water absorbs with its most prominent peak at 2.20 eV, where its cross-section for each volume is 30 μm² per μm³ and ε is −4.7 + 7.6i for the polarisation that absorbs most. By 5 eV that cross-section has risen further, to 132. The sphere's plasmon needs ε₁ near −3.5 and a small ε₂."]}, "run_times": {"this_property": ["r²SCAN single point with independent-particle optics (6 atoms, 588 k-points, 147-point k-mesh for the optics, 81 bands, k·p interpolation between the k-points): 34 s on 4 vCPUs (AMD EPYC)."]}}